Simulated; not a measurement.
{"material": "A free film of polar orthorhombic (Pca2₁) Hf0.5Zr0.5O2 with (110) faces, 8 layers of cations thick, in a 2×1 cell, at its crystal's own lattice, bare", "series": ["A free film of polar orthorhombic (Pca2₁) Hf0.5Zr0.5O2 with (110) faces, 8 layers of cations thick, at its crystal's own lattice, bare. What changes is the cell, in which a larger one allows more reconstructions.", "A free film of a compound in the phase polar orthorhombic (Pca2₁) with (110) faces, 8 layers of cations thick, in a 2×1 cell, at its crystal's own lattice, bare. What changes is the compound."], "method": "Plane-wave PAW DFT in VASP 6.6.1, with static nuclei and a 600 eV cutoff, on a neutral periodic film of Hf16Zr16O64 with 14 Å of vacuum and a dipole correction. It was cut from the crystal's r²SCAN+rVV10 structure (indexed on a cell of 5.249, 5.038 and 5.061 Å at 90.0°, 90.0° and 90.0°), with a face of 10.121 × 7.274 Å at 90.0°. Hf and Zr fill alternate planes, which cross the film. Energies are on a 1×1 k-mesh that is shifted off Γ. Levels are on a 1×2 one with Γ, which can miss a band's edge, and so are HSE06's energies, as differences from r²SCAN+rVV10's. One-shot HSE06 is HSE06's energy and levels on r²SCAN+rVV10's orbitals, without self-consistency. There is no vibrational energy, substrate or electrode. The learned potential PET-MAD, with an electrostatic term of ours, relaxed 891 arrangements of a face on 2 cuts of the crystal, with the inside held, and then 30 whole films. It also relaxed 1 start made from the forms that like films take at another thickness or strain, in a smaller cell or in a like compound, or from its own with Hf and Zr exchanged. With steps from PET-MAD, r²SCAN+rVV10 relaxed 4 structures, and this is the lowest that keeps the phase. The others ended +0.19, +0.28 and +0.54 eV from it. No larger cell was searched, and no other phase unless this film or a like one fell into it. Every atom was free, with no symmetry. The other functionals' values are single points on that structure and on its crystal's. By our own marks, a film keeps its phase if at most a twentieth of its middle layers' bonds break, as few are new, and as vectors they lie within 0.35 Å of the crystal's on average. A bond that moves by over 1.2 Å counts as broken.", "known_errors": ["r²SCAN+rVV10's bare surface energies, as means over Wulff shapes, against 17 measured on oxides, nearly all by calorimetry on powders: 28% off on average (our mark is 25%), and 7 are too large in size; the changes between them are 79% off (mark 50%), and 37 of 49 go the right way. This missed our marks. The measurements disagree too: monoclinic ZrO2 has 3.45 J/m² by its heat of solution (Radha et al., 2009), and 1.93 by that of adsorbing water (Drazin and Castro, 2015).", "r²SCAN+rVV10's shifts of the outer atoms, against 18 from diffraction on TiO2, Al2O3, MgO and ZnO: 64% off on average (our mark is 40%), and 12 are too large in size; 16 of 18 have the right sign. This missed our marks.", "The crystals' ionisation energies in HSE06, one-shot or self-consistent, against 9 from photoemission on oxides and GaN: 7% off on average (our mark is 10%), and 3 are too large in size; the changes between them are 71% off (mark 50%), and 24 of 27 go the right way. This missed our marks.", "A search with twice the effort, from another seed, found a lower form, by over 0.02 J/m², in 0 of 40 bare films that keep their phase. The largest gain was 0.00 J/m², or 0% of their mean surface energy.", "The records give the forms so found, but a film with no such start may have missed as much.", "In PBEsol, Quantum ESPRESSO's energies for each area differ from VASP's by 1.1% on average, in 82 of our bare films.", "On average over the 306 of our bare Hf0.5Zr0.5O2 films that had both, one-shot HSE06 differs from self-consistent HSE06 by 0.2% in the energy for each area, +0.05 eV (+0.6%) in the ionisation energy and +0.13 eV (+2.4%) in the gap."], "doubts": ["It was cut through a plane of cations, which left at least one face grooved or stepped, with its outer plane only partly filled. Its layers here are equal groups of cations in order of their heights as cut, and one may span two planes."], "thickness_at_the_crystal's_density_nm": 1.45, "r²SCAN+rVV10_phase": "Of the 152 bonds that its middle has as cut, it has broken 0, and it has made 1 new. As vectors they lie 0.13 Å from the crystal's. The coordination there is 6.7. So it keeps its phase.", "energies": {"about": "The film's energy over that of its crystal, for the area of its two faces, so it's their mean.", "surface_energy_J_per_m2": {"r²SCAN+rVV10": 1.903, "r²SCAN": 1.648, "PBEsol": 1.536, "LDA": 1.761, "one-shot HSE06": 1.509, "spread_as_percent_of_the_main_value": 21}, "the_compound's_usual_phase": "monoclinic (P2₁/c)", "the_film's_energy_over_that_phase's_crystal_meV_per_cation": {"r²SCAN+rVV10": 585.9, "r²SCAN": 528.5, "PBEsol": 496.9, "LDA": 549.7, "one-shot HSE06": 500.2}, "its_own_crystal's_part_of_that_meV_per_cation": {"r²SCAN+rVV10": 39.3, "r²SCAN": 55.3, "PBEsol": 55.8, "LDA": 43.9, "one-shot HSE06": 66.7}}, "r²SCAN+rVV10_stress": {"about": "The film's stress beyond its crystal's, as the mean of its two faces. It's positive where a face would shrink, and x is along the cell's first axis.", "surface_stress_N_per_m": {"xx": -0.85, "yy": 2.64, "xy": -0.49}}, "r²SCAN+rVV10_polarisation": {"cations'_mean_shift_against_the_anions_along_x_y_and_the_normal_A": {"in_the_crystal": [-0.289, 0.0, 0.0], "in_the_film's_middle": [-0.275, -0.008, 0.0]}, "about_that_shift": "The film's is the crystal's, plus the mean change in each middle cation's offset from the centre of the 8 anions that are its nearest in the unstrained crystal.", "that_shift_in_the_middle_along_the_crystal's_as_percent_of_it": 95}, "levels_eV": {"the_top's_vacuum_over_the_bottom's": {"r²SCAN+rVV10": 0.12, "r²SCAN": 0.12, "PBEsol": 0.12, "LDA": 0.12}, "about_the_edges": "Against the vacuum beside each face. The film's own edges are its last filled and first empty levels, wherever in the film they lie. The crystal's edges are those of the bulk, placed by the mean potential at the middle layers' cations, so they leave out surface states and confinement.", "the_film's_own_edges": {"r²SCAN+rVV10": {"top": {"ionisation_energy": 6.33, "electron_affinity": 2.21}, "bottom": {"ionisation_energy": 6.22, "electron_affinity": 2.09}, "gap": 4.12}, "one-shot HSE06": {"top": {"ionisation_energy": 7.09, "electron_affinity": 1.78}, "bottom": {"ionisation_energy": 6.98, "electron_affinity": 1.66}, "gap": 5.31}}, "the_crystal's_edges": {"r²SCAN+rVV10": {"top": {"ionisation_energy": 6.59, "electron_affinity": 2.0}, "bottom": {"ionisation_energy": 6.48, "electron_affinity": 1.89}, "gap": 4.59}, "one-shot HSE06": {"top": {"ionisation_energy": 7.34, "electron_affinity": 1.51}, "bottom": {"ionisation_energy": 7.23, "electron_affinity": 1.4}, "gap": 5.83}}}, "r²SCAN+rVV10_structure": {"about": "Coordinations are Hoppe's effective ones, with their weighted bond lengths. An anion's charge is Bader's, with its hydrogens'. A face's anions are those down to 1.2 Å under its outer layer of cations.", "space_group_within_0.05_A": "P1", "its_cut_leaves_two_like_faces": false, "the_crystal": {"coordination": 6.8, "bond_A": 2.139, "bader_charge_e": 2.67, "anions": ["8 O on 3 cations at 2.11 Å, -1.33 e", "8 O on 4 cations at 2.18 Å, -1.34 e"]}, "layers_of_cations_from_the_top": {"coordination": [5.4, 6.2, 6.7, 6.7, 6.8, 6.7, 6.5, 5.3], "bond_A": [2.086, 2.13, 2.128, 2.143, 2.128, 2.139, 2.127, 2.09], "bader_charge_e": [2.61, 2.66, 2.66, 2.68, 2.66, 2.68, 2.66, 2.61]}, "each_face's_anions_and_any_foreign_ones_inside": {"top": ["3 O on 2 cations at 2.00 Å, -1.27 e", "7 O on 3 cations at 2.13 Å, -1.32 e", "2 O on 4 cations at 2.17 Å, -1.32 e"], "bottom": ["3 O on 2 cations at 2.03 Å, -1.27 e", "6 O on 3 cations at 2.13 Å, -1.33 e", "3 O on 4 cations at 2.16 Å, -1.31 e"]}, "cell_A": [[10.121, 0.0, 0.0], [0.0, 7.274, 0.0], [0.0, 0.0, 28.7]], "fractional_positions": {"O": "0.7474 0.0259 0.7554; 0.0395 0.6515 0.7526; 0.0010 0.0354 0.7482; 0.7868 0.5359 0.7385; 0.5784 0.3068 0.7157; 0.0388 0.3267 0.7078; 0.5042 0.7900 0.6913; 0.2380 0.8141 0.6858; 0.2955 0.2003 0.6852; 0.7472 0.8141 0.6803; 0.8006 0.1890 0.6772; 0.9885 0.8108 0.6764; 0.2482 0.5192 0.6352; 0.5492 0.1171 0.6327; 0.7459 0.5101 0.6315; 0.4955 0.4988 0.6303; 0.0501 0.1285 0.6299; 0.9949 0.5077 0.6251; 0.3017 0.0012 0.6039; 0.8061 0.0093 0.5970; 0.5573 0.7935 0.5887; 0.0511 0.7978 0.5843; 0.2469 0.2981 0.5618; 0.3046 0.6775 0.5588; 0.7443 0.3015 0.5565; 0.4963 0.2796 0.5565; 0.7953 0.6729 0.5531; 0.9975 0.2811 0.5531; 0.2473 0.9991 0.5071; 0.0481 0.6046 0.5051; 0.5490 0.5985 0.5049; 0.7456 0.9975 0.5040; 0.4970 0.9813 0.5022; 0.9952 0.9799 0.4999; 0.2972 0.4843 0.4773; 0.8026 0.4848 0.4724; 0.0489 0.2746 0.4576; 0.5424 0.2750 0.4548; 0.2441 0.7775 0.4363; 0.2958 0.1582 0.4324; 0.7450 0.7781 0.4301; 0.4960 0.7589 0.4296; 0.7979 0.1596 0.4271; 0.9945 0.7576 0.4262; 0.2417 0.4861 0.3804; 0.0465 0.0709 0.3784; 0.5546 0.0635 0.3773; 0.7443 0.4768 0.3762; 0.4957 0.4738 0.3729; 0.9943 0.4672 0.3709; 0.2931 0.9696 0.3563; 0.8077 0.9721 0.3465; 0.5076 0.7704 0.3218; 0.2567 0.2632 0.3176; 0.0285 0.7510 0.3167; 0.2733 0.6767 0.3075; 0.7391 0.2617 0.3057; 0.4926 0.2257 0.3056; 0.7479 0.6818 0.3031; 0.0122 0.2298 0.3013; 0.2697 0.9955 0.2538; 0.4864 0.5113 0.2523; 0.5452 0.9542 0.2460; 0.2058 0.4309 0.2446", "Zr": "0.8655 0.2607 0.7389; 0.6253 0.5535 0.6895; 0.1093 0.5858 0.6895; 0.3725 0.7574 0.6311; 0.8643 0.7566 0.6183; 0.6189 0.0420 0.5640; 0.1222 0.0435 0.5637; 0.3689 0.2370 0.4988; 0.8694 0.2340 0.4943; 0.1151 0.5246 0.4372; 0.6232 0.5242 0.4361; 0.3613 0.7160 0.3746; 0.8658 0.7118 0.3625; 0.1296 0.0031 0.3134; 0.6345 0.0050 0.3090; 0.3514 0.2634 0.2546", "Hf": "0.8823 0.8053 0.7372; 0.6183 0.0428 0.6957; 0.1289 0.0591 0.6910; 0.3675 0.2687 0.6233; 0.8742 0.2763 0.6137; 0.6151 0.5256 0.5686; 0.1265 0.5322 0.5679; 0.3709 0.7498 0.4949; 0.8706 0.7516 0.4897; 0.6237 0.0054 0.4421; 0.1190 0.0058 0.4415; 0.3850 0.2262 0.3725; 0.8743 0.2341 0.3609; 0.6173 0.4817 0.3129; 0.1257 0.4819 0.3122; 0.4076 0.7682 0.2608"}}, "run_times": ["a crystal's r²SCAN+rVV10 relaxation in VASP, with steps from PET-MAD, 6 runs (12 to 24 atoms): 219 to 776 s each on 16 vCPUs (AMD EPYC, Intel Xeon).", "a search of the faces with the learned potential PET-MAD, 5 runs (48 to 96 atoms): 135 to 878 s each on 16 vCPUs (AMD EPYC, Intel Xeon).", "a film's r²SCAN+rVV10 relaxation in VASP, with steps from PET-MAD, 5 runs (48 to 96 atoms): 415 to 2,085 s each on 16 vCPUs (AMD EPYC, Intel Xeon).", "relaxations with the learned potential PET-MAD, 5 runs (48 to 96 atoms): 39 to 72 s each on 8 vCPUs (AMD EPYC, Intel Xeon).", "a film's single points in VASP, in r²SCAN+rVV10, r²SCAN, PBEsol and the LDA, with Bader's charges by critic2 (96 atoms): 2,511 s on 16 vCPUs (AMD EPYC).", "a film's one-shot HSE06 single point in VASP, after one in r²SCAN+rVV10 (96 atoms): 1,222 s on 32 vCPUs (Intel Xeon).", "a crystal's single points in VASP, in r²SCAN+rVV10, r²SCAN, PBEsol and the LDA, with Bader's charges by critic2 (24 atoms): 319 s on 8 vCPUs (AMD EPYC).", "a crystal's one-shot HSE06 single point in VASP, after one in r²SCAN+rVV10 (24 atoms): 258 s on 16 vCPUs (AMD EPYC).", "a crystal's single points in VASP, in r²SCAN+rVV10, r²SCAN, PBEsol and the LDA, with Bader's charges by critic2, 2 runs (12 atoms): 215 to 322 s each on 16 vCPUs (AMD EPYC).", "a crystal's one-shot HSE06 single point in VASP, after one in r²SCAN+rVV10, 2 runs (12 atoms): 177 to 210 s each on 8 vCPUs (AMD EPYC)."]}